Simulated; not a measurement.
{"material": "amorphous B₀.₅Ti₀.₅O₁.₀₇N₀.₄₆ on SiGe₃", "family": "amorphous insulators on silicon, germanium and other cubic channels", "design": {"channel": "SiGe3", "host": "B", "guest": "Ti", "share": 0.5, "nitrogen": 0.3}, "what": "one periodic stack of amorphous B₀.₅Ti₀.₅O₁.₀₇N₀.₄₆ and SiGe₃(001), with two interfaces", "formula": "Ti29B29Ge64N31O71Si24", "method": "A stack is periodic, with two abrupt interfaces on SiGe₃(001), and has no native oxide, interlayer, hydrogen or fixed charge. The insulator has just enough extra anions to take the electrons of the faces' cut bonds. The channel is an unstrained, ordered cell of eight atoms, and not a random alloy. The insulator was melted and quenched between the faces by the learned potential PET-MAD, with every mass set to 25 u, under restraints that keep the channel whole, its back bonds free of anions, the anions apart and the film unpolarised. Then r²SCAN relaxed it for up to about eight steps at one k-point, with the channel's inner planes held, and lined up the two sides by the potentials at their atoms. The insulator's edges are medians over 6 cells of the glass alone, which PET-MAD quenched and r²SCAN relaxed. They are from PBE0 with 1/ε∞ of exact exchange, in one snapshot of PET-MAD's zero-point and 300 K vibrations. The channel's edges are HSE06's at r²SCAN's lattice, with the valence edge raised as spin–orbit coupling raises r²SCAN's. The code is our DFT code, but for the channel's lattice and spin–orbit shift and the glass's ε∞, which are VASP's.", "check_against_measurements": {"summary": "This method failed its check, against internal photoemission from one group on 12 channels and photoemission from seven groups on silicon. Between channels, a change in the insulator's conduction edge over the channel's valence edge was 0.68 eV off (root mean square), where 0.5 was allowed and predicting no change gives 0.70. A change of insulator was 0.69 eV off for electrons, against 0.64, and 0.87 for holes, against 0.92. Without silica, both were about twice as far off as predicting no change. Against internal photoemission, the conduction edges of insulators other than silica lay 0.5 eV too low on silicon, on average, and 0.5 eV too high on germanium. Barriers for holes were 0.7 eV too high on average, and Al₂O₃'s and HfO₂'s on silicon 0.9 to 2.3 eV too high. Nine of the alloy channels weren't compared, SiGe among them. The channel's gap, which the barrier for electrons subtracts, is unchecked, as are the density, the permittivity and the bonds.", "properties": {}}, "caveats": ["The potential feels no long-range field, and it sets where the ions near the interface end up, and so the interface's dipole. Melting eight pairs again in r²SCAN moved their mean barriers by up to 0.7 eV, and the standard errors leave that out.", "A stack has a gap if r²SCAN gives it over 0.3 eV at its one k-point. The others are averaged in, and the mean is unsound if they are the majority.", "By our own rule, a cell is partly crystallised if its cations' strongest Bragg peak is over half a perfect crystal's. Glassy ones have 0.15 to 0.4 of it, and some lie between.", "The hybrid's gaps of these glasses can miss those of real films by about 2 eV either way. Silica's is 9.9 eV against a measured 8.9 (Afanas'ev and Stesmans, 2000)."], "this_stack": {"electron_barrier_ev": 1.344, "hole_barrier_ev": 1.904, "r2scan_gap_at_one_k_point_ev": 0.672}, "mean_of_all_stacks": {"electron_barrier_ev": 1.138, "hole_barrier_ev": 2.112, "percent_with_a_gap": 60.0}, "partly_crystallised": false, "strongest_bragg_peak_of_the_cations": 0.124, "mean_atom_of_the_channel_faces": {"bonds_to_insulator_anions": 1.875, "bonds_to_insulator_cations": 0.125, "bonds_along_the_face": 0.0, "share_with_under_four_bonds": 0.125}, "largest_force_left_ev_angstrom": 0.167, "quench_ps": 14.7, "structure_from_learned_potential": {"lattice_angstrom": [[11.229, 0.0, 0.0], [0.0, 11.229, 0.0], [0.0, 0.0, 31.68]], "sites_fractional": [["Ge", 0.0552, 0.0259, 0.4486], ["Ge", 0.2584, 0.25, 0.4403], ["Ge", 0.9723, 0.474, 0.4479], ["Ge", 0.2616, 0.7676, 0.434], ["Ge", 0.4802, 0.9689, 0.4377], ["Ge", 0.766, 0.2659, 0.427], ["Ge", 0.5601, 0.5049, 0.4475], ["Ge", 0.7423, 0.7354, 0.438], ["Ge", 0.3784, 0.1221, 0.3963], ["Ge", 0.3839, 0.6067, 0.4046], ["Ge", 0.887, 0.1048, 0.4016], ["Ge", 0.8875, 0.6227, 0.3978], ["Si", 0.1296, 0.3844, 0.4018], ["Si", 0.1325, 0.89, 0.3938], ["Si", 0.628, 0.3817, 0.3898], ["Si", 0.6245, 0.8665, 0.3949], ["Si", 0.2542, 0.0059, 0.3517], ["Si", 0.25, 0.5006, 0.3565], ["Si", 0.7492, 0.9959, 0.3556], ["Si", 0.7574, 0.5072, 0.3524], ["Ge", 0.0043, 0.2524, 0.3574], ["Ge", 0.004, 0.757, 0.3548], ["Ge", 0.4995, 0.2512, 0.353], ["Ge", 0.4954, 0.7419, 0.3551], ["Ge", 0.1264, 0.1236, 0.3101], ["Ge", 0.3736, 0.3764, 0.3101], ["Ge", 0.1264, 0.6236, 0.3101], ["Ge", 0.3736, 0.8764, 0.3101], ["Ge", 0.6264, 0.1236, 0.3101], ["Ge", 0.8736, 0.3764, 0.3101], ["Ge", 0.6264, 0.6236, 0.3101], ["Ge", 0.8736, 0.8764, 0.3101], ["Ge", 0.0014, 0.9986, 0.2649], ["Ge", 0.2486, 0.2514, 0.2649], ["Ge", 0.0014, 0.4986, 0.2649], ["Ge", 0.2486, 0.7514, 0.2649], ["Ge", 0.5014, 0.9986, 0.2649], ["Ge", 0.7486, 0.2514, 0.2649], ["Ge", 0.5014, 0.4986, 0.2649], ["Ge", 0.7486, 0.7514, 0.2649], ["Ge", 0.3736, 0.1236, 0.2205], ["Ge", 0.3736, 0.6236, 0.2205], ["Ge", 0.8736, 0.1236, 0.2205], ["Ge", 0.8736, 0.6236, 0.2205], ["Si", 0.1264, 0.3764, 0.2205], ["Si", 0.1264, 0.8764, 0.2205], ["Si", 0.6264, 0.3764, 0.2205], ["Si", 0.6264, 0.8764, 0.2205], ["Si", 0.2486, 0.9986, 0.1772], ["Si", 0.2486, 0.4986, 0.1772], ["Si", 0.7486, 0.9986, 0.1772], ["Si", 0.7486, 0.4986, 0.1772], ["Ge", 0.0014, 0.2514, 0.1772], ["Ge", 0.0014, 0.7514, 0.1772], ["Ge", 0.5014, 0.2514, 0.1772], ["Ge", 0.5014, 0.7514, 0.1772], ["Ge", 0.1264, 0.1236, 0.1329], ["Ge", 0.3736, 0.3764, 0.1329], ["Ge", 0.1264, 0.6236, 0.1329], ["Ge", 0.3736, 0.8764, 0.1329], ["Ge", 0.6264, 0.1236, 0.1329], ["Ge", 0.8736, 0.3764, 0.1329], ["Ge", 0.6264, 0.6236, 0.1329], ["Ge", 0.8736, 0.8764, 0.1329], ["Ge", 0.0021, 0.0006, 0.0847], ["Ge", 0.2482, 0.2515, 0.0846], ["Ge", 0.0108, 0.4923, 0.0896], ["Ge", 0.2546, 0.7485, 0.0858], ["Ge", 0.498, 0.9991, 0.0873], ["Ge", 0.7527, 0.2476, 0.0878], ["Ge", 0.5, 0.4993, 0.0845], ["Ge", 0.7497, 0.7516, 0.0875], ["Ge", 0.3675, 0.1158, 0.0403], ["Ge", 0.3737, 0.6216, 0.0367], ["Ge", 0.8806, 0.1336, 0.0396], ["Ge", 0.8932, 0.6289, 0.05], ["Si", 0.1207, 0.3733, 0.0398], ["Si", 0.1404, 0.8829, 0.0424], ["Si", 0.6334, 0.373, 0.0439], ["Si", 0.6242, 0.8761, 0.0444], ["Si", 0.2689, 0.9777, 0.9905], ["Si", 0.2246, 0.5101, 0.9944], ["Si", 0.7369, 0.0098, 0.0036], ["Si", 0.7832, 0.4909, 0.0109], ["Ge", 0.9806, 0.2776, 0.9861], ["Ge", 0.0356, 0.7336, 0.0022], ["Ge", 0.5257, 0.2206, 0.0011], ["Ge", 0.4892, 0.7774, 0.993], ["N", 0.7711, 0.8251, 0.4854], ["O", 0.3865, 0.7052, 0.8907], ["O", 0.9687, 0.5665, 0.5939], ["B", 0.0126, 0.0493, 0.6137], ["O", 0.5054, 0.5926, 0.6407], ["B", 0.0919, 0.2295, 0.502], ["O", 0.0887, 0.5903, 0.7737], ["O", 0.1537, 0.7351, 0.4739], ["O", 0.0918, 0.5976, 0.8975], ["B", 0.8081, 0.8441, 0.6575], ["Ti", 0.3147, 0.5222, 0.5689], ["O", 0.7724, 0.5482, 0.6426], ["N", 0.8311, 0.9664, 0.6709], ["B", 0.3308, 0.0799, 0.7286], ["O", 0.0272, 0.9762, 0.7382], ["B", 0.5953, 0.8633, 0.6457], ["O", 0.4374, 0.4374, 0.8742], ["N", 0.4582, 0.2204, 0.627], ["O", 0.8485, 0.1885, 0.7068], ["O", 0.4374, 0.9855, 0.5549], ["O", 0.0938, 0.1788, 0.6926], ["O", 0.3763, 0.8837, 0.9814], ["O", 0.0648, 0.9935, 0.6481], ["Ti", 0.6652, 0.7344, 0.5233], ["O", 0.2969, 0.9497, 0.6278], ["O", 0.8907, 0.7655, 0.6395], ["N", 0.5135, 0.4941, 0.7851], ["O", 0.5364, 0.4983, 0.9515], ["Ti", 0.7362, 0.2, 0.561], ["B", 0.4856, 0.7757, 0.8994], ["Ti", 0.9564, 0.545, 0.6564], ["O", 0.9716, 0.1609, 0.6195], ["N", 0.1283, 0.6137, 0.9753], ["Ti", 0.8505, 0.6947, 0.5866], ["N", 0.6835, 0.9772, 0.8289], ["B", 0.4703, 0.6884, 0.616], ["B", 0.4349, 0.5056, 0.7493], ["N", 0.0283, 0.9585, 0.502], ["N", 0.5506, 0.7562, 0.9387], ["O", 0.5374, 0.8673, 0.7872], ["O", 0.6346, 0.1011, 0.9834], ["N", 0.6865, 0.1832, 0.6187], ["Ti", 0.6617, 0.4188, 0.7692], ["N", 0.1356, 0.1635, 0.4649], ["O", 0.9199, 0.5591, 0.7121], ["Ti", 0.2228, 0.0501, 0.6618], ["O", 0.7251, 0.6043, 0.9854], ["O", 0.832, 0.1388, 0.8442], ["N", 0.2057, 0.0252, 0.9472], ["N", 0.4904, 0.2488, 0.9452], ["N", 0.2715, 0.5867, 0.8388], ["Ti", 0.0781, 0.2894, 0.6338], ["Ti", 0.5572, 0.1468, 0.7537], ["O", 0.1817, 0.5663, 0.5407], ["Ti", 0.1095, 0.5547, 0.8402], ["B", 0.6442, 0.2906, 0.8312], ["O", 0.2891, 0.4351, 0.957], ["Ti", 0.9197, 0.5908, 0.7729], ["B", 0.5674, 0.2175, 0.6018], ["O", 0.7941, 0.0645, 0.5348], ["O", 0.7659, 0.2221, 0.9261], ["N", 0.6323, 0.2635, 0.7863], ["N", 0.5025, 0.8079, 0.6214], ["B", 0.7313, 0.4851, 0.6727], ["O", 0.7398, 0.5957, 0.5505], ["N", 0.009, 0.7638, 0.9445], ["O", 0.432, 0.4981, 0.5306], ["O", 0.3244, 0.6259, 0.679], ["B", 0.1198, 0.2871, 0.7112], ["O", 0.2381, 0.2, 0.6223], ["B", 0.3437, 0.2516, 0.6071], ["B", 0.1451, 0.9003, 0.8315], ["O", 0.0767, 0.3616, 0.5862], ["Ti", 0.0451, 0.4777, 0.5451], ["Ti", 0.8788, 0.3577, 0.7167], ["N", 0.9395, 0.5316, 0.5019], ["O", 0.9287, 0.3513, 0.8803], ["O", 0.8328, 0.4396, 0.7721], ["Ti", 0.9116, 0.7966, 0.8284], ["Ti", 0.8351, 0.4735, 0.8625], ["O", 0.1248, 0.3926, 0.8221], ["Ti", 0.6421, 0.6111, 0.9375], ["O", 0.9607, 0.7646, 0.5482], ["O", 0.0111, 0.9906, 0.5756], ["O", 0.6515, 0.0122, 0.7534], ["B", 0.4987, 0.9394, 0.5212], ["N", 0.3104, 0.4817, 0.7546], ["Ti", 0.9083, 0.8928, 0.926], ["Ti", 0.9528, 0.056, 0.6961], ["O", 0.5915, 0.9815, 0.6545], ["N", 0.1844, 0.952, 0.8685], ["N", 0.2356, 0.0006, 0.7207], ["Ti", 0.7769, 0.4699, 0.5093], ["B", 0.6294, 0.9472, 0.7893], ["O", 0.599, 0.2259, 0.863], ["B", 0.0788, 0.6548, 0.9346], ["B", 0.346, 0.6845, 0.8501], ["B", 0.0312, 0.0441, 0.5365], ["O", 0.1776, 0.9416, 0.7917], ["O", 0.3595, 0.8772, 0.4554], ["O", 0.6995, 0.4011, 0.8359], ["O", 0.3441, 0.3313, 0.5735], ["B", 0.4678, 0.1813, 0.6706], ["O", 0.0727, 0.7956, 0.8314], ["O", 0.9525, 0.0458, 0.9113], ["N", 0.5697, 0.1866, 0.6972], ["N", 0.5327, 0.8467, 0.8647], ["O", 0.8042, 0.9258, 0.9693], ["O", 0.1885, 0.3597, 0.687], ["O", 0.5294, 0.0139, 0.4885], ["B", 0.1948, 0.9864, 0.9076], ["O", 0.1237, 0.5851, 0.6749], ["O", 0.2286, 0.837, 0.554], ["N", 0.7471, 0.8198, 0.5661], ["O", 0.8033, 0.3433, 0.5434], ["O", 0.3899, 0.7515, 0.8171], ["O", 0.0967, 0.3486, 0.5048], ["N", 0.663, 0.6163, 0.4688], ["Ti", 0.7017, 0.0971, 0.6694], ["N", 0.0639, 0.3463, 0.7476], ["B", 0.3141, 0.2094, 0.791], ["B", 0.4864, 0.8224, 0.8229], ["O", 0.8416, 0.8206, 0.881], ["B", 0.6197, 0.943, 0.8671], ["N", 0.3863, 0.131, 0.7647], ["O", 0.5214, 0.8185, 0.5218], ["O", 0.6935, 0.7975, 0.6575], ["B", 0.8062, 0.0275, 0.8291], ["O", 0.8558, 0.7361, 0.776], ["O", 0.3635, 0.2894, 0.4804], ["Ti", 0.1651, 0.4996, 0.7316], ["N", 0.9265, 0.5875, 0.834], ["N", 0.7118, 0.4131, 0.7055], ["O", 0.5973, 0.397, 0.4891], ["O", 0.6307, 0.0067, 0.9032], ["O", 0.7478, 0.5641, 0.8983], ["O", 0.3828, 0.6747, 0.5853], ["N", 0.9571, 0.3823, 0.6634], ["Ti", 0.1059, 0.8012, 0.5229], ["Ti", 0.618, 0.1651, 0.9165], ["O", 0.191, 0.2138, 0.7854], ["O", 0.2551, 0.5039, 0.623], ["O", 0.0464, 0.1625, 0.5349], ["B", 0.1444, 0.9696, 0.7522], ["B", 0.123, 0.3173, 0.7884], ["Ti", 0.4289, 0.4002, 0.929], ["Ti", 0.3701, 0.8674, 0.5859], ["Ti", 0.8945, 0.1923, 0.8947], ["B", 0.4401, 0.5824, 0.6768], ["O", 0.8938, 0.9562, 0.8141], ["O", 0.365, 0.2893, 0.8168], ["O", 0.4898, 0.534, 0.7111], ["O", 0.3653, 0.127, 0.6875], ["B", 0.2337, 0.5726, 0.6564], ["N", 0.8354, 0.3842, 0.4539], ["Ti", 0.4627, 0.338, 0.5231], ["N", 0.5698, 0.2382, 0.5563], ["Ti", 0.845, 0.9047, 0.5299], ["Ti", 0.3754, 0.4528, 0.8206], ["O", 0.8706, 0.403, 0.9857]]}, "structure_after_r2scan": {"lattice_angstrom": [[11.229, 0.0, 0.0], [0.0, 11.229, 0.0], [0.0, 0.0, 31.68]], "sites_fractional": [["Ge", 0.0487, 0.0242, 0.4479], ["Ge", 0.2472, 0.2486, 0.4408], ["Ge", 0.9642, 0.4769, 0.449], ["Ge", 0.2578, 0.7677, 0.4345], ["Ge", 0.4731, 0.969, 0.4389], ["Ge", 0.7648, 0.268, 0.4259], ["Ge", 0.5513, 0.5096, 0.4462], ["Ge", 0.734, 0.7381, 0.4389], ["Ge", 0.3737, 0.1239, 0.3978], ["Ge", 0.3783, 0.6086, 0.4048], ["Ge", 0.8826, 0.1037, 0.4018], ["Ge", 0.8812, 0.6262, 0.399], ["Si", 0.1238, 0.3859, 0.4031], ["Si", 0.1313, 0.8889, 0.3941], ["Si", 0.6229, 0.3819, 0.3903], ["Si", 0.6189, 0.8682, 0.3959], ["Si", 0.2537, 0.005, 0.3519], ["Si", 0.2473, 0.4989, 0.3566], ["Si", 0.7467, 0.9948, 0.3554], ["Si", 0.7559, 0.5061, 0.3527], ["Ge", 0.0024, 0.252, 0.3576], ["Ge", 0.0023, 0.756, 0.3546], ["Ge", 0.4969, 0.2499, 0.3529], ["Ge", 0.4938, 0.7417, 0.355], ["Ge", 0.1264, 0.1236, 0.3101], ["Ge", 0.3736, 0.3764, 0.3101], ["Ge", 0.1264, 0.6236, 0.3101], ["Ge", 0.3736, 0.8764, 0.3101], ["Ge", 0.6264, 0.1236, 0.3101], ["Ge", 0.8736, 0.3764, 0.3101], ["Ge", 0.6264, 0.6236, 0.3101], ["Ge", 0.8736, 0.8764, 0.3101], ["Ge", 0.0014, 0.9986, 0.2649], ["Ge", 0.2486, 0.2514, 0.2649], ["Ge", 0.0014, 0.4986, 0.2649], ["Ge", 0.2486, 0.7514, 0.2649], ["Ge", 0.5014, 0.9986, 0.2649], ["Ge", 0.7486, 0.2514, 0.2649], ["Ge", 0.5014, 0.4986, 0.2649], ["Ge", 0.7486, 0.7514, 0.2649], ["Ge", 0.3736, 0.1236, 0.2205], ["Ge", 0.3736, 0.6236, 0.2205], ["Ge", 0.8736, 0.1236, 0.2205], ["Ge", 0.8736, 0.6236, 0.2205], ["Si", 0.1264, 0.3764, 0.2205], ["Si", 0.1264, 0.8764, 0.2205], ["Si", 0.6264, 0.3764, 0.2205], ["Si", 0.6264, 0.8764, 0.2205], ["Si", 0.2486, 0.9986, 0.1772], ["Si", 0.2486, 0.4986, 0.1772], ["Si", 0.7486, 0.9986, 0.1772], ["Si", 0.7486, 0.4986, 0.1772], ["Ge", 0.0014, 0.2514, 0.1772], ["Ge", 0.0014, 0.7514, 0.1772], ["Ge", 0.5014, 0.2514, 0.1772], ["Ge", 0.5014, 0.7514, 0.1772], ["Ge", 0.1264, 0.1236, 0.1329], ["Ge", 0.3736, 0.3764, 0.1329], ["Ge", 0.1264, 0.6236, 0.1329], ["Ge", 0.3736, 0.8764, 0.1329], ["Ge", 0.6264, 0.1236, 0.1329], ["Ge", 0.8736, 0.3764, 0.1329], ["Ge", 0.6264, 0.6236, 0.1329], ["Ge", 0.8736, 0.8764, 0.1329], ["Ge", 0.006, 0.9949, 0.087], ["Ge", 0.2534, 0.2466, 0.087], ["Ge", 0.003, 0.4994, 0.0901], ["Ge", 0.2537, 0.7477, 0.0867], ["Ge", 0.4979, 0.9968, 0.0874], ["Ge", 0.7482, 0.2533, 0.088], ["Ge", 0.5009, 0.4975, 0.0848], ["Ge", 0.7496, 0.7489, 0.0882], ["Ge", 0.365, 0.1111, 0.0405], ["Ge", 0.3697, 0.6179, 0.0381], ["Ge", 0.8663, 0.1109, 0.0445], ["Ge", 0.8845, 0.6285, 0.0465], ["Si", 0.1354, 0.3831, 0.0461], ["Si", 0.1377, 0.8783, 0.0428], ["Si", 0.6311, 0.3742, 0.0407], ["Si", 0.62, 0.8663, 0.0448], ["Si", 0.2645, 0.972, 0.992], ["Si", 0.2228, 0.5127, 0.9952], ["Si", 0.7268, 0.9974, 0.003], ["Si", 0.7852, 0.4845, 0.0063], ["Ge", 0.9747, 0.2768, 0.0155], ["Ge", 0.0312, 0.7345, 0.0024], ["Ge", 0.5214, 0.2158, 0.003], ["Ge", 0.4812, 0.7681, 0.9951], ["N", 0.7611, 0.8261, 0.4871], ["O", 0.3614, 0.6749, 0.8975], ["O", 0.9337, 0.5503, 0.5964], ["B", 0.9918, 0.0402, 0.6125], ["O", 0.4531, 0.5881, 0.6463], ["B", 0.0762, 0.2263, 0.502], ["O", 0.0744, 0.5696, 0.7763], ["O", 0.1465, 0.7311, 0.473], ["O", 0.071, 0.5792, 0.9014], ["B", 0.7849, 0.8267, 0.6576], ["Ti", 0.2895, 0.5193, 0.5705], ["O", 0.7279, 0.5264, 0.6548], ["N", 0.8144, 0.9486, 0.6686], ["B", 0.3117, 0.0724, 0.7279], ["O", 0.0095, 0.9655, 0.7381], ["B", 0.5769, 0.8538, 0.6436], ["O", 0.4323, 0.4186, 0.8766], ["N", 0.4417, 0.2161, 0.627], ["O", 0.8263, 0.1683, 0.7038], ["O", 0.4251, 0.9875, 0.5562], ["O", 0.0723, 0.1681, 0.6912], ["O", 0.3732, 0.8797, 0.9835], ["O", 0.0464, 0.9834, 0.646], ["Ti", 0.6529, 0.7376, 0.5238], ["O", 0.2792, 0.9457, 0.6271], ["O", 0.8655, 0.7402, 0.6418], ["N", 0.4911, 0.4696, 0.7887], ["O", 0.5382, 0.4775, 0.9544], ["Ti", 0.7171, 0.2054, 0.5594], ["B", 0.4577, 0.7511, 0.9043], ["Ti", 0.9124, 0.5359, 0.6587], ["O", 0.952, 0.152, 0.6184], ["N", 0.1212, 0.6111, 0.9773], ["Ti", 0.8408, 0.6924, 0.5841], ["N", 0.6485, 0.9471, 0.8328], ["B", 0.4332, 0.6834, 0.6199], ["B", 0.4129, 0.4823, 0.7534], ["N", 0.0155, 0.9553, 0.5007], ["N", 0.5329, 0.7317, 0.9416], ["O", 0.4871, 0.8523, 0.7932], ["O", 0.6275, 0.0932, 0.9862], ["N", 0.6706, 0.1873, 0.6167], ["Ti", 0.6382, 0.3934, 0.7787], ["N", 0.1258, 0.162, 0.4657], ["O", 0.8895, 0.524, 0.7173], ["Ti", 0.2026, 0.0456, 0.6608], ["O", 0.7522, 0.5745, 0.9683], ["O", 0.7887, 0.1188, 0.8431], ["N", 0.1979, 0.0212, 0.9496], ["N", 0.4765, 0.2343, 0.9481], ["N", 0.2478, 0.5529, 0.8456], ["Ti", 0.0568, 0.2797, 0.6336], ["Ti", 0.5347, 0.1236, 0.7524], ["O", 0.1573, 0.56, 0.5413], ["Ti", 0.0841, 0.5253, 0.8444], ["B", 0.6109, 0.2491, 0.834], ["O", 0.2852, 0.4289, 0.9605], ["Ti", 0.9055, 0.5833, 0.7757], ["B", 0.5501, 0.2187, 0.6011], ["O", 0.7753, 0.0679, 0.5345], ["O", 0.7405, 0.2061, 0.9241], ["N", 0.6046, 0.2305, 0.7888], ["N", 0.4792, 0.7985, 0.6222], ["B", 0.695, 0.4628, 0.6858], ["O", 0.727, 0.5988, 0.55], ["N", 0.005, 0.7625, 0.9449], ["O", 0.4113, 0.5015, 0.533], ["O", 0.2753, 0.5848, 0.6892], ["B", 0.0965, 0.2746, 0.7112], ["O", 0.2213, 0.1966, 0.623], ["B", 0.3265, 0.2494, 0.6078], ["B", 0.1325, 0.9106, 0.8325], ["O", 0.055, 0.354, 0.5867], ["Ti", 0.0214, 0.4707, 0.5458], ["Ti", 0.8674, 0.3384, 0.7158], ["N", 0.9239, 0.5369, 0.5025], ["O", 0.8935, 0.3487, 0.8771], ["O", 0.7959, 0.4551, 0.7906], ["Ti", 0.9017, 0.788, 0.8292], ["Ti", 0.8049, 0.4658, 0.8528], ["O", 0.0861, 0.367, 0.8233], ["Ti", 0.6312, 0.5929, 0.9312], ["O", 0.9521, 0.761, 0.5492], ["O", 0.9881, 0.9841, 0.5736], ["O", 0.6145, 0.9824, 0.7576], ["B", 0.4868, 0.9418, 0.5225], ["N", 0.2894, 0.4567, 0.7605], ["Ti", 0.9089, 0.8939, 0.9248], ["Ti", 0.9314, 0.0376, 0.6952], ["O", 0.5827, 0.9741, 0.6468], ["N", 0.1741, 0.9656, 0.8689], ["N", 0.2171, 0.9937, 0.7198], ["Ti", 0.7607, 0.4736, 0.5076], ["B", 0.5869, 0.9226, 0.7941], ["O", 0.5569, 0.1836, 0.8643], ["B", 0.0672, 0.647, 0.9359], ["B", 0.3147, 0.6562, 0.8574], ["B", 0.0172, 0.0395, 0.5353], ["O", 0.1617, 0.9457, 0.7918], ["O", 0.3527, 0.8776, 0.4571], ["O", 0.6658, 0.3562, 0.8422], ["O", 0.3258, 0.3333, 0.5756], ["B", 0.4527, 0.1694, 0.6695], ["O", 0.0582, 0.8091, 0.835], ["O", 0.9393, 0.056, 0.9096], ["N", 0.5566, 0.1674, 0.6954], ["N", 0.4949, 0.8267, 0.87], ["O", 0.8055, 0.9251, 0.9693], ["O", 0.1663, 0.3505, 0.6887], ["O", 0.5209, 0.0148, 0.4898], ["B", 0.1863, 0.9918, 0.9087], ["O", 0.0777, 0.5751, 0.6757], ["O", 0.2143, 0.8379, 0.5517], ["N", 0.735, 0.8229, 0.5679], ["O", 0.787, 0.3495, 0.5429], ["O", 0.3456, 0.7317, 0.8251], ["O", 0.0722, 0.3458, 0.5047], ["N", 0.6527, 0.6194, 0.4691], ["Ti", 0.6867, 0.09, 0.6652], ["N", 0.0337, 0.3286, 0.7475], ["B", 0.289, 0.1936, 0.792], ["B", 0.4414, 0.805, 0.8293], ["O", 0.8356, 0.8197, 0.8834], ["B", 0.5879, 0.9175, 0.8719], ["N", 0.3644, 0.123, 0.7645], ["O", 0.5084, 0.8202, 0.5239], ["O", 0.6693, 0.7852, 0.6587], ["B", 0.7671, 0.0039, 0.8294], ["O", 0.8571, 0.7314, 0.7746], ["O", 0.3472, 0.2925, 0.4818], ["Ti", 0.153, 0.488, 0.7335], ["N", 0.9177, 0.5917, 0.8373], ["N", 0.694, 0.388, 0.7186], ["O", 0.5804, 0.4039, 0.4891], ["O", 0.6075, 0.9777, 0.9086], ["O", 0.6955, 0.563, 0.8809], ["O", 0.3496, 0.6737, 0.5877], ["N", 0.9282, 0.368, 0.6627], ["Ti", 0.0929, 0.7991, 0.5209], ["Ti", 0.5945, 0.1398, 0.9175], ["O", 0.1672, 0.2002, 0.7834], ["O", 0.2166, 0.5057, 0.623], ["O", 0.0324, 0.1579, 0.5348], ["B", 0.1267, 0.965, 0.7517], ["B", 0.0934, 0.2985, 0.788], ["Ti", 0.4231, 0.3873, 0.9314], ["Ti", 0.354, 0.8664, 0.5851], ["Ti", 0.8619, 0.1846, 0.8883], ["B", 0.397, 0.5626, 0.6829], ["O", 0.857, 0.9415, 0.8126], ["O", 0.3339, 0.2659, 0.8221], ["O", 0.4607, 0.5158, 0.7146], ["O", 0.349, 0.118, 0.6869], ["B", 0.1875, 0.5591, 0.6585], ["N", 0.8257, 0.3891, 0.4535], ["Ti", 0.4465, 0.3445, 0.5234], ["N", 0.5516, 0.2439, 0.5561], ["Ti", 0.8303, 0.9098, 0.5315], ["Ti", 0.355, 0.4267, 0.8255], ["O", 0.8796, 0.381, 0.9906]]}, "definitions": "The barrier for holes is the channel's valence edge less the insulator's, and that for electrons is the insulator's conduction edge less the channel's. By our own rule, the glass's valence edge passes over one filled level for every 20 anions, which in oxides usually puts it 0.2 to 0.7 eV under the highest, and with nitrogen can put it further. Its conduction edge passes over up to as many empty levels that are spread over fewer than ten atoms.", "run_times": ["r²SCAN and HSE06 on the channel's crystal in our DFT code (8 atoms): 227 s on 16 vCPUs (AMD EPYC).", "melt, quench and vibrations of the glass with PET-MAD, 6 runs (121 atoms): 1,497 to 3,290 s each on 4 vCPUs (AMD EPYC, Intel Xeon).", "r²SCAN relaxation of the glass in our DFT code, 6 runs (121 atoms): 333 to 640 s each on 16 vCPUs (AMD EPYC, Intel Xeon).", "levels of the glass in our DFT code, once with HSE06 and twice with dielectric-dependent PBE0, 6 runs (121 atoms): 340 to 1,457 s each on 16 vCPUs (AMD EPYC, Intel Xeon).", "melt and quench of the insulator on the channel with PET-MAD, 10 runs (248 atoms): 728 to 1,962 s each on 16 vCPUs (AMD EPYC, Intel Xeon).", "r²SCAN relaxation of the stack in our DFT code, 10 runs (248 atoms): 238 to 634 s each on 16 vCPUs (AMD EPYC, Intel Xeon)."]}